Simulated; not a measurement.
{"formula": "Rb(NH3)2I", "space_group": "C2/c", "property": "Bader charges", "method": {"name": "r²SCAN+rVV10, with Bader's analysis of the density", "program": "our DFT code", "known_error": "In our tests on over 100 crystals, our DFT code's and VASP's mean charges of an element differed by 0.01 e in the median, and by about 0.3 e at most, in perchlorates, where our DFT code's match a calculation with all the electrons."}, "notes": ["A Bader charge is not an oxidation state: in a salt it's usually smaller, and in an alloy it also counts how the atoms share the space.", "Our own script averages the atoms' charges, and gives any maximum of the density on a bond between two like atoms of a non-metal or metalloid to those atoms.", "The values leave out spin–orbit coupling.", "The remaining notes are on the crystal's structure and ground state.", "The gap in r²SCAN+rVV10 is typically 20 to 30% too narrow, by our tests.", "With spin–orbit coupling a gap in r²SCAN+rVV10 is usually too narrow, so it needn't be nearer the real one than the gap without."], "structure": {"cell": {"a": 6.649, "b": 14.97, "c": 7.118, "beta": 121.79}, "sites": [["Rb", "4e", 0, 0.0027, 0.25], ["N", "8f", 0.1895, 0.1488, 0.604], ["H", "8f", 0.0672, 0.1975, 0.5672], ["H", "8f", 0.2249, 0.3347, 0.4748], ["H", "8f", 0.1902, 0.3447, 0.231], ["I", "4e", 0, 0.6212, 0.25]], "relaxed_in": "r²SCAN+rVV10", "starting_structure": "a calculated one from the Alexandria database"}, "values": {"mean_charges_e": {"Rb": 0.84, "N": -1.17, "H": 0.38, "I": -0.77}, "mean_basin_volumes_Å3": {"Rb": 26.6, "N": 19.2, "H": 4.5, "I": 57.6}}, "ground_state": {"method": "r²SCAN+rVV10", "program": "our DFT code", "energy_above_hull_meV_per_atom": 10, "magnetic_order": "none"}, "run_times": {"this_property": ["Our DFT code, r²SCAN+rVV10 single point with Bader charges (20 atoms, 144 k-points): 14 s on 16 vCPUs (Intel Xeon)."]}}